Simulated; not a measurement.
{"reaction": "[Cu(NH₂OH)₂(H₂O)₄]²⁺ + NH₂OH ⇌ [Cu(NH₂OH)₃(H₂O)₃]²⁺ + H₂O", "what": "Binding of NH₂OH, to give Cu(II) with 3 × hydroxylamine, at a net charge of +2", "ligand": {"name": "hydroxylamine", "as_a_neutral_molecule": "NH₂OH", "SMILES_without_its_movable_protons,_and_with_its_donors_numbered": "[NH2:1][O-:2]"}, "about": "An equilibrium in water at 25 °C and infinite dilution, of the sort that decides what wet etches, cleans and polishes dissolve and keep in solution. A complex here has one central atom, and is given in its lowest form found, with whatever number of bound waters that has. Ions and ligands are crossed to fill series, so many of these species would really precipitate, polymerise or react further, or form too slowly to be seen, and none of that is considered.", "series": ["Binding of NH₂OH, to give M(II) with 3 × hydroxylamine, at a net charge of +2", "Binding of L, with a charge of 0, to give Cu(II) with 3 × L, at a net charge of +2", "Binding of NH₂OH, to give Cu(II) with n × hydroxylamine, at a net charge of +2"], "method": {"solvent": "There are two models of the water, both inside a continuum. The fuller one gives each solute 12 explicit outer waters, beyond any that are bound to its centre. The other has no outer waters. The continuum has no hydrogen bonds, and hydrates small or highly charged ions too weakly, so without outer waters a reaction that neutralises charge is often too favourable by many powers of ten.", "structures": "The learned potential OrbMol-v2, with a cheap continuum and corrections from DFT, searched the number of bound waters, the donors, the protons' places, the shape and the conformation. The lowest forms were then relaxed in B3LYP-D4 by PySCF, in C-PCM water with SMD's radii, with def2-SVP on H to F, def2-TZVP on heavier atoms (less the main groups' f functions), and diffuse functions on N, chalcogens and halogens. They were ranked by their free energy in ωB97M-V, the main method, less 8 kJ/mol for each bound water, which is our estimate of its gain from outer waters. The lowest was given outer waters, as were any close second and any likely form with one or two more bound waters, which may last only among outer ones. The lowest of those was then taken, by that method and the potential's vibrations, or by DFT's own where those were in doubt. It's used in every method. The model with no outer waters uses the form from which that cluster was begun, which needn't be its own lowest. Except under its clusters, a species is described below as it is with no outer waters.", "outer_waters": "The learned potential searched about 250 arrangements of the outer waters on that form, and B3LYP-D4 relaxed the whole of the likeliest cluster in which the solute keeps its protons and ligands. Its vibrations are from one-sided differences of DFT's forces, less the potential's estimate of their anharmonic error. A solute X has the chemical potential of X(H₂O)₁₂, less that of (H₂O)₁₂ at a twelfth of the liquid's concentration. One minimum so stands for the liquid's many arrangements. Bound waters may come off as it relaxes, which leaves more than 12 outer ones, and those further ones are subtracted at water's own chemical potential. The solute's conformation isn't searched again among the waters, so it may keep an inner hydrogen bond that they would really open. A free ligand, or an ion with only water's ligands, usually has the mean of two or three independent searches. Any CCSD(T) value with outer waters is ωB97M-V's, plus what CCSD(T) changes in the reaction without them, in which each proton is for this counted as H₃O⁺ less H₂O. There is none if a species has another form among the waters.", "free_energies": "All methods share the terms for nuclear motion: a rigid rotor with B3LYP-D4's unscaled harmonic vibrations, from differences of its forces, with Grimme's free-rotor entropy for modes under about 100 cm⁻¹. Small imaginary wavenumbers, which waters' nearly free turns often give, count as real. The terms include the spin's multiplicity and the symmetry number, which for a complex and its clusters is that of its donors on the nearest ideal polyhedron, halved if it's chiral and its ligand isn't. A linear complex has the whole molecule's, if that is larger. Other forms, conformers and orbital degeneracy aren't counted. Solutes are at 1 mol/L, and water is the pure liquid.", "energies": "Final energies are single points by PySCF, in the def2-TZVPD basis with density fitting, in SMD's continuum of water at 25 °C, with SMD18's radii for Br and I and at least 2 Å for each metal. Elements past Kr have def2's scalar-relativistic core potentials, and there is no other relativity, no spin–orbit coupling and no counterpoise correction. The second continuum is C-PCM, with 1.2 times the van der Waals radii (1.32 Å for H, and at least 2.4 Å for metals) and no surface tensions. The values in a vacuum are on the same structures. There most ions with two or more negative charges don't bind their last electrons, which only the basis holds in. Open shells are unrestricted. Several fillings of the centre's open shell were tried where its levels lie close.", "water": "With outer waters, a water molecule's chemical potential is the step from (H₂O)₁₂ to (H₂O)₁₃, by the means of about 16 searches of each. Without them, it's that of one molecule in the continuum, at 55.34 mol/L.", "properties": "Charges, spins and Wiberg's bond orders are of ωB97M-V's orbitals in SMD, in intrinsic atomic orbitals that are built on the free atoms' Hartree–Fock orbitals. The frontier levels are that calculation's too, where the lowest empty one is often a diffuse state, and the dipole is about the centre of mass.", "tests": "Of 464 species that were searched again with twice the starts, 13 came out over 14 kJ/mol lower with outer waters, which is 2.5 powers of ten in a constant, and 13 as much higher. The largest fall was 25 kJ/mol. Of 925 searches of outer waters on ions that had several, 1 ended over 25 kJ/mol above their middle one, or the lower of two. Such a stray is left out, but wouldn't be noticed in a complex with a ligand, which nearly always has only one. In 189 reactions with no outer waters, ωB97M-V/def2-QZVPPD was 2.9 kJ/mol from the main method on average (4.2% of their free energies' mean size). In 189 reactions with no outer waters, ωB97M-V by Psi4 was 0.9 kJ/mol from the main method on average (1.3% of their free energies' mean size).", "runs": "The runs below include those on rival forms, whose warnings needn't apply to the forms that are used."}, "results": [{"model": "with 12 outer waters", "equation": "[Cu(NH₂OH)₂(H₂O)₄]²⁺ + NH₂OH ⇌ [Cu(NH₂OH)₃(H₂O)₃]²⁺ + H₂O", "known_error": "Against 553 binding constants that were measured, or follow from measured constants, ωB97M-V's values with 12 outer waters were 2.5 powers of ten off on average (50% of their mean size), with a mean error of +1.8. The other methods' average misses were: PBE0-D3(BJ) 3.3, r²SCAN-D4 2.9, CCSD(T) 2.5 (on 131). Between like-charged cases that differ only in the ion or the ligand, the 2741 changes were off by 67% of their measured mean size, and 92% of the 1754 of a power of ten or more had the right sign. Within one oxidation state, the 2708 changes were off by 67% of their measured mean size, and 92% of the 1736 of a power of ten or more had the right sign. The check of ωB97M-V, whose marks were 2 powers of ten, 50% and 85%, was missed. For the 270 with a ligand that we class, like this one, as binding by one donor, the mean error was +0.3, with a standard deviation of 1.9. For the 78 with this case's charges, the mean error was +2.4, with a standard deviation of 1.8. For the 59 with this ion, the mean error was +2.8, with a standard deviation of 2.0. Too few have this ligand to give an error for those.", "scatter": "Independent searches of one solute's outer waters scatter by about 6 kJ/mol, which here is a standard deviation of about 1.5 in the value.", "log₁₀ K of binding": {"ωB97M-V": 3.3, "PBE0-D3(BJ)": 4.6, "r²SCAN-D4": 4.4}, "agreement": "The 3 methods agree in sign, and span 1.3, or 39% of ωB97M-V's value. They share the structures and the model of the water, whose errors aren't in that spread."}, {"model": "with no outer waters", "equation": "[Cu(NH₂OH)₂(H₂O)₄]²⁺ + NH₂OH ⇌ [Cu(NH₂OH)₃(H₂O)₃]²⁺ + H₂O", "known_error": "Against 553 binding constants that were measured, or follow from measured constants, ωB97M-V's values with no outer waters were 9.3 powers of ten off on average (185% of their mean size), with a mean error of +9.3. The other methods' average misses were: PBE0-D3(BJ) 10.0, r²SCAN-D4 10.1, LC-ωPBE-D3(BJ) 10.4, CCSD(T) 9.1 (on 188). Between like-charged cases that differ only in the ion or the ligand, the 2741 changes were off by 121% of their measured mean size, and 93% of the 1754 of a power of ten or more had the right sign. Within one oxidation state, the 2708 changes were off by 120% of their measured mean size, and 93% of the 1736 of a power of ten or more had the right sign. The check of ωB97M-V, whose marks were 2 powers of ten, 50% and 85%, was missed. For the 270 with a ligand that we class, like this one, as binding by one donor, the mean error was +6.9, with a standard deviation of 5.1. For the 78 with this case's charges, the mean error was +4.3, with a standard deviation of 3.5. For the 59 with this ion, the mean error was +9.6, with a standard deviation of 5.4. Too few have this ligand to give an error for those.", "log₁₀ K of binding": {"ωB97M-V": 2.5, "PBE0-D3(BJ)": 3.7, "r²SCAN-D4": 3.8, "LC-ωPBE-D3(BJ)": 3.8}, "agreement": "The 4 methods agree in sign, and span 1.3, or 52% of ωB97M-V's value. They share the structures and the model of the water, whose errors aren't in that spread.", "in_another_continuum": {"ωB97M-V in C-PCM": 2.2}}], "free_energy's_parts_kJ_per_mol": {"ωB97M-V energy in a vacuum": -22.3, "ωB97M-V SMD solvation": -19.6, "B3LYP-D4 nuclear motion, with spin and symmetry": 27.5, "total with no outer waters": -14.3, "ωB97M-V change to the model with outer waters": -4.7, "total with 12 outer waters": -19.0}, "species": [{"species": "[Cu(NH₂OH)₂(H₂O)₄]²⁺", "spin": "doublet", "spins_tried": ["doublet"], "ωB97M-V_⟨S²⟩": 0.752, "coordination_number": 6, "shape": "octahedral", "opposite_each_other": ["H₂O and H₂O", "H₂O and O on N of NH₂OH", "H₂O and amine N of NH₂OH"], "bonds_to_the_centre": [{"donor": "O on N of NH₂OH", "B3LYP-D4_lengths_Å": [1.987], "ωB97M-V_bond_orders": [0.25]}, {"donor": "amine N of NH₂OH", "B3LYP-D4_lengths_Å": [2.035], "ωB97M-V_bond_orders": [0.26]}, {"donor": "H₂O", "B3LYP-D4_lengths_Å": [2.049, 2.049, 2.323, 2.459], "ωB97M-V_bond_orders": [0.16, 0.16, 0.07, 0.05]}], "ωB97M-V_charges_e": {"Cu": 1.39, "NH₂OH, on average": 0.14, "H₂O, on average": 0.08}, "ωB97M-V_spin_on_the_centre": 0.74, "the_ligands'_movable_protons_are_on": {"amine N": 1, "O on N": 1}, "most_positive_proton": {"on": "O", "ωB97M-V_charge_e": 0.44, "B3LYP-D4_bond_length_Å": 0.972}, "ωB97M-V_levels_eV": {"highest filled": -10.408, "lowest empty": -0.716}, "ωB97M-V_dipole_D": 9.53, "ωB97M-V_SMD_solvation_energy_kJ_per_mol": -885.6, "B3LYP-D4_zero_point_energy_kJ_per_mol": 483.7, "symmetry_number": 1, "searched": {"relaxations by the learned potential": 660, "constitutions ranked by DFT": 95, "forms that DFT began to relax": 12}, "other_forms": [{"form": "[Cu(NH₂OH)₂(H₂O)₄]²⁺", "spin": "doublet", "shape": "octahedral", "donors": {"amine N of NH₂OH": 2, "H₂O": 4}, "the_ligands'_movable_protons_are_on": {"O on N": 2}, "free_energy_above_it_with_no_outer_waters_kJ_per_mol": {"ωB97M-V": 1.2, "PBE0-D3(BJ)": 1.9, "r²SCAN-D4": 5.0, "LC-ωPBE-D3(BJ)": 0.7}}, {"form": "[Cu(NH₂OH)₂(H₂O)₃]²⁺", "spin": "doublet", "shape": "square pyramidal", "donors": {"amine N of NH₂OH": 2, "H₂O": 3}, "the_ligands'_movable_protons_are_on": {"O on N": 2}, "free_energy_above_it_with_no_outer_waters_kJ_per_mol": {"ωB97M-V": 4.8, "PBE0-D3(BJ)": 6.8, "r²SCAN-D4": 13.1, "LC-ωPBE-D3(BJ)": 0.8}}], "forms_compared_with_outer_waters": {"about": "Each is from its own search, and as DFT left it. Their free energies are by ωB97M-V and the learned potential's vibrations, and are unsure by about 10 kJ/mol. ", "forms": [{"form": "[Cu(NH₂OH)₂(H₂O)₄]²⁺", "spin": "doublet", "shape": "octahedral", "donors": {"O on N of NH₂OH": 1, "amine N of NH₂OH": 1, "H₂O": 4}, "the_ligands'_movable_protons_are_on": {"amine N": 1, "O on N": 1}, "free_energy_kJ_per_mol": 0}, {"form": "[Cu(NH₂OH)₂(H₂O)₄]²⁺", "spin": "doublet", "shape": "octahedral", "donors": {"amine N of NH₂OH": 2, "H₂O": 4}, "the_ligands'_movable_protons_are_on": {"O on N": 2}, "free_energy_kJ_per_mol": 3}]}, "its_clusters_with_outer_waters": [{"hydrogen_bonds_given_to_the_outer_waters": 11, "hydrogen_bonds_taken_from_them": 4, "ωB97M-V_charge_on_them_e": 0.45, "B3LYP-D4_bonds_to_the_centre_Å": {"O on N of NH₂OH": [2.003], "amine N of NH₂OH": [2.049], "H₂O": [2.036, 2.042, 2.455, 2.474]}, "ωB97M-V_chemical_potential_less_that_with_no_outer_waters_kJ_per_mol": -18.8}]}, {"species": "NH₂OH", "spin": "singlet", "the_ligands'_movable_protons_are_on": {"O on N": 1}, "most_positive_proton": {"on": "O", "ωB97M-V_charge_e": 0.421, "B3LYP-D4_bond_length_Å": 0.969}, "ωB97M-V_most_negative_donor's_charge_e": -0.55, "ωB97M-V_levels_eV": {"highest filled": -10.035, "lowest empty": 1.509}, "ωB97M-V_dipole_D": 0.78, "ωB97M-V_SMD_solvation_energy_kJ_per_mol": -21.9, "B3LYP-D4_zero_point_energy_kJ_per_mol": 104.1, "symmetry_number": 1, "searched": {"relaxations by the learned potential": 132, "constitutions ranked by DFT": 2, "forms that DFT began to relax": 3}, "its_clusters_with_outer_waters": [{"hydrogen_bonds_given_to_the_outer_waters": 2, "hydrogen_bonds_taken_from_them": 2, "ωB97M-V_charge_on_them_e": -0.06, "ωB97M-V_chemical_potential_less_that_with_no_outer_waters_kJ_per_mol": 6.5}, {"hydrogen_bonds_given_to_the_outer_waters": 2, "hydrogen_bonds_taken_from_them": 2, "ωB97M-V_charge_on_them_e": -0.05, "ωB97M-V_chemical_potential_less_that_with_no_outer_waters_kJ_per_mol": 9.8}, {"hydrogen_bonds_given_to_the_outer_waters": 1, "hydrogen_bonds_taken_from_them": 2, "ωB97M-V_charge_on_them_e": -0.06, "ωB97M-V_chemical_potential_less_that_with_no_outer_waters_kJ_per_mol": 15.2}]}, {"species": "[Cu(NH₂OH)₃(H₂O)₃]²⁺", "spin": "doublet", "spins_tried": ["doublet"], "ωB97M-V_⟨S²⟩": 0.752, "coordination_number": 6, "shape": "octahedral", "opposite_each_other": ["H₂O and H₂O", "H₂O and O on N of NH₂OH", "amine N of NH₂OH and amine N of NH₂OH"], "bonds_to_the_centre": [{"donor": "O on N of NH₂OH", "B3LYP-D4_lengths_Å": [2.022], "ωB97M-V_bond_orders": [0.23]}, {"donor": "amine N of NH₂OH", "B3LYP-D4_lengths_Å": [2.033, 2.037], "ωB97M-V_bond_orders": [0.24, 0.24]}, {"donor": "H₂O", "B3LYP-D4_lengths_Å": [2.079, 2.403, 2.414], "ωB97M-V_bond_orders": [0.15, 0.06, 0.05]}], "ωB97M-V_charges_e": {"Cu": 1.35, "NH₂OH, on average": 0.12, "H₂O, on average": 0.09}, "ωB97M-V_spin_on_the_centre": 0.71, "the_ligands'_movable_protons_are_on": {"O on N": 2, "amine N": 1}, "most_positive_proton": {"on": "O", "ωB97M-V_charge_e": 0.438, "B3LYP-D4_bond_length_Å": 0.972}, "ωB97M-V_levels_eV": {"highest filled": -10.061, "lowest empty": -0.662}, "ωB97M-V_dipole_D": 8.5, "ωB97M-V_SMD_solvation_energy_kJ_per_mol": -896.3, "B3LYP-D4_zero_point_energy_kJ_per_mol": 536.4, "symmetry_number": 2, "searched": {"relaxations by the learned potential": 264, "constitutions ranked by DFT": 32, "forms that DFT began to relax": 9}, "other_forms": [{"form": "[Cu(NH₂OH)₃(H₂O)₂]²⁺", "spin": "doublet", "shape": "square pyramidal", "donors": {"O on N of NH₂OH": 1, "amine N of NH₂OH": 2, "H₂O": 2}, "the_ligands'_movable_protons_are_on": {"amine N": 1, "O on N": 2}, "free_energy_above_it_with_no_outer_waters_kJ_per_mol": {"ωB97M-V": 0.9, "PBE0-D3(BJ)": 1.1, "r²SCAN-D4": 3.2, "LC-ωPBE-D3(BJ)": -2.5}}, {"form": "[Cu(NH₂OH)₃(H₂O)₂]²⁺", "spin": "doublet", "shape": "square pyramidal", "donors": {"amine N of NH₂OH": 1, "O on N of NH₂OH": 2, "H₂O": 2}, "the_ligands'_movable_protons_are_on": {"O on N": 1, "amine N": 2}, "free_energy_above_it_with_no_outer_waters_kJ_per_mol": {"ωB97M-V": 5.6, "PBE0-D3(BJ)": 4.2, "r²SCAN-D4": 2.9, "LC-ωPBE-D3(BJ)": 2.5}}], "B3LYP-D4_harmonic_wavenumbers_cm⁻¹": "8i 41 53 59 79 96 110 130 134 138 154 187 201 203 210 236 242 249 258 269 288 305 311 316 320 348 383 430 445 507 601 627 648 681 747 1015 1023 1055 1200 1208 1219 1238 1316 1319 1507 1507 1528 1568 1570 1580 1585 1606 1612 1619 3201 3264 3400 3413 3441 3442 3454 3517 3517 3738 3758 3759 3811 3840 3841", "B3LYP-D4_atoms_Å": "Cu 0.000 0.000 0.000; N 1.289 -0.755 -1.384; O 2.366 0.103 -1.714; H 1.713 -1.633 -1.067; H 0.791 -0.968 -2.256; N -1.286 0.819 1.345; O -0.756 0.938 2.648; H -1.557 1.759 1.036; H -2.146 0.262 1.408; N 1.558 -1.550 1.896; O 1.293 -0.233 1.537; H 1.647 -1.632 2.920; H 0.784 -2.171 1.574; O -1.451 0.392 -1.436; O -0.746 -2.236 0.467; O 1.061 2.115 -0.479; H -1.856 -0.415 -1.795; H 0.594 2.792 -0.994; H -0.744 -2.914 -0.227; H 2.091 0.981 -1.354; H -1.610 -2.314 0.901; H -1.119 0.877 -2.211; H 2.441 -1.879 1.476; H 1.455 2.584 0.273; H 0.136 0.508 2.548", "forms_compared_with_outer_waters": {"about": "Each is from its own search, and as DFT left it. Their free energies are by ωB97M-V and the learned potential's vibrations, and are unsure by about 10 kJ/mol. ", "forms": [{"form": "[Cu(NH₂OH)₃(H₂O)₃]²⁺", "spin": "doublet", "shape": "octahedral", "donors": {"amine N of NH₂OH": 2, "O on N of NH₂OH": 1, "H₂O": 3}, "the_ligands'_movable_protons_are_on": {"O on N": 2, "amine N": 1}, "free_energy_kJ_per_mol": 0}, {"form": "[Cu(NH₂OH)₃(H₂O)₂]²⁺", "spin": "doublet", "shape": "square pyramidal", "donors": {"O on N of NH₂OH": 1, "amine N of NH₂OH": 2, "H₂O": 2}, "the_ligands'_movable_protons_are_on": {"amine N": 1, "O on N": 2}, "free_energy_kJ_per_mol": 3}]}, "its_clusters_with_outer_waters": [{"hydrogen_bonds_given_to_the_outer_waters": 7, "hydrogen_bonds_taken_from_them": 4, "ωB97M-V_charge_on_them_e": 0.31, "B3LYP-D4_bonds_to_the_centre_Å": {"amine N of NH₂OH": [2.035, 2.036], "O on N of NH₂OH": [2.048], "H₂O": [2.039, 2.386, 2.483]}, "ωB97M-V_chemical_potential_less_that_with_no_outer_waters_kJ_per_mol": -22.1}], "the_first_cluster's_B3LYP-D4_atoms_Å": "Cu 0.000 0.000 0.000; N 1.244 -0.873 -1.355; O 2.400 -0.118 -1.680; H 1.579 -1.793 -1.052; H 0.728 -1.027 -2.227; N -1.275 0.891 1.312; O -0.995 0.586 2.666; H -1.274 1.913 1.213; H -2.231 0.572 1.126; N 1.821 -1.368 1.849; O 1.267 -0.113 1.604; H 1.985 -1.491 2.858; H 1.145 -2.091 1.518; O -1.437 0.308 -1.413; O -0.475 -2.254 0.622; O 1.350 1.990 -0.619; H -1.640 -0.529 -1.911; H 1.198 2.750 -1.234; H -0.576 -2.917 -0.097; H 2.160 0.807 -1.357; H -1.223 -2.336 1.255; H -1.165 0.944 -2.125; H 2.731 -1.458 1.339; H 1.866 2.301 0.159; H -0.054 0.262 2.605; O 0.788 3.812 -2.541; H 0.304 3.116 -3.049; H 1.555 4.043 -3.087; O 2.680 2.177 1.780; H 2.288 1.267 1.809; H 3.635 2.040 1.688; O 3.874 -3.910 -0.718; H 3.555 -4.430 0.035; H 3.997 -2.998 -0.366; O 1.985 -3.838 -2.738; H 2.176 -3.026 -3.260; H 2.667 -3.856 -2.024; O -0.445 -3.843 -1.617; H 0.467 -3.861 -2.030; H -0.776 -4.753 -1.657; O -0.703 1.778 -3.584; H -1.468 2.104 -4.082; H -0.397 0.963 -4.073; O 4.082 -1.306 0.166; H 3.678 -0.747 -0.537; H 4.920 -0.882 0.405; O -1.773 -1.894 -2.916; H -2.653 -2.180 -3.203; H -1.354 -2.679 -2.474; O 2.482 -1.480 -4.161; H 3.187 -1.502 -4.852; H 2.776 -0.846 -3.480; O -0.077 -0.576 -4.725; H -0.653 -1.133 -4.156; H 0.840 -0.908 -4.579; O -2.343 -1.957 2.633; H -2.242 -2.526 3.412; H -1.919 -1.109 2.881; O 4.370 -1.653 -6.151; H 5.219 -2.008 -5.844; H 4.596 -0.804 -6.564"}], "run_times": ["a search by a learned potential (OrbMol-v2, with a cheap continuum), with single points by B3LYP-D4 in C-PCM water in PySCF (23 atoms): 340 s on 16 vCPUs (Intel Xeon).", "relaxation of the likeliest forms by B3LYP-D4 in C-PCM water, in PySCF, 3 runs (23 atoms): 234 to 1,647 s each on 8 vCPUs (AMD EPYC).", "a search by a learned potential (OrbMol-v2, with a cheap continuum), with single points and forces by B3LYP-D4 in C-PCM water in PySCF, 3 runs (23 to 25 atoms): 392 to 598 s each on 16 vCPUs (AMD EPYC, Intel Xeon).", "a search by a learned potential (OrbMol-v2, with a cheap continuum), with single points by B3LYP-D4 in C-PCM water in PySCF, 2 runs (3 to 5 atoms): 18 to 40 s each on 8 vCPUs (AMD EPYC).", "relaxation of the likeliest forms by B3LYP-D4 in C-PCM water, in PySCF, 2 runs (3 to 5 atoms): 17 to 33 s each on 4 vCPUs (AMD EPYC).", "vibrations by B3LYP-D4 in C-PCM water, in PySCF, 2 runs (3 to 5 atoms): 5 to 11 s each on 4 vCPUs (AMD EPYC).", "def2-TZVPD single points in PySCF, in four functionals in SMD water, and in ωB97M-V also in C-PCM and a vacuum, 12 runs (3 to 25 atoms): 11 to 2,416 s each on 4 vCPUs (AMD EPYC, Intel Xeon).", "vibrations by B3LYP-D4 in C-PCM water, in PySCF, 6 runs (20 to 25 atoms): 409 to 973 s each on 16 vCPUs (AMD EPYC).", "a search of outer waters by a learned potential (OrbMol-v2, with a cheap continuum), 7 runs (41 to 61 atoms): 557 to 1,274 s each on 32 vCPUs (AMD EPYC, Intel Xeon).", "relaxation with outer waters by B3LYP-D4 in C-PCM water, in PySCF, 4 runs (58 to 61 atoms): 964 to 1,130 s each on 32 vCPUs (AMD EPYC, Intel Xeon).", "def2-TZVPD single points in PySCF, in three functionals in SMD water, 4 runs (58 to 61 atoms): 1,104 to 1,367 s each on 32 vCPUs (AMD EPYC).", "vibrations with outer waters by B3LYP-D4 in C-PCM water, in PySCF, 11 runs (41 to 61 atoms): 809 to 3,523 s each on 32 vCPUs (AMD EPYC, Intel Xeon).", "relaxation with outer waters by B3LYP-D4 in C-PCM water, in PySCF, 3 runs (41 atoms): 406 to 604 s each on 16 vCPUs (AMD EPYC).", "def2-TZVPD single points in PySCF, in three functionals in SMD water, 3 runs (41 atoms): 702 to 901 s each on 8 vCPUs (AMD EPYC, Intel Xeon).", "relaxation of the likeliest forms by B3LYP-D4 in C-PCM water, in PySCF (25 atoms): 688 s on 16 vCPUs (AMD EPYC)."]}